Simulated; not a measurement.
{"formula": "Na4Tb3BiS8", "space_group": "R-3m", "property": "refractive index and optical absorption", "method": {"name": "r²SCAN by independent particles, moved to HSE06's gap, without excitons, local fields, phonons or spin–orbit coupling", "program": "Our DFT code (and our DFT code for the ground state's spin–orbit coupling)", "known_error": "We have no test with 4f electrons held in the core, and in our tests on 54 other crystals with direct gaps over 1.2 eV, it missed the refractive index measured below the gap by 3% on average."}, "notes": ["If p, d or f levels of Bi form a band edge, spin–orbit coupling mixes them, which can brighten a weak or forbidden transition, though not one that parity forbids, and can shrink the spread between polarisations. The 4f electrons of Tb are held in the core, so every transition from or to them is missing, and the real crystal can absorb light below these onsets.", "The onsets share the error of HSE06's gap. In our tests on 56 compounds of Tl, Pb or Bi, HSE06 without spin–orbit coupling missed the measured gap by 0.5 eV on average, and was usually too wide.", "The remaining notes are on the crystal's structure and ground state.", "Tb is calculated as trivalent, with its 4f electrons held in the core, so their moment and levels are left out. Its PAW file is pslibrary's, regenerated with an added f projector that was set by agreement with VASP.", "Without spin–orbit coupling, the gap in r²SCAN of a compound of Pb, Bi or Po can be far wider than the real one, as it is in PbTe and Bi₂Te₃.", "With spin–orbit coupling a gap in r²SCAN is usually too narrow, so it needn't be nearer the real one than the gap without."], "structure": {"cell": {"a": 8.02, "c": 19.912}, "sites": [["Na", "3a", 0, 0, 0], ["Na", "9e", 0.5, 0, 0], ["Tb", "9d", 0.5, 0, 0.5], ["Bi", "3b", 0, 0, 0.5], ["S", "6c", 0, 0, 0.2427], ["S", "18h", 0.164, 0.836, 0.0894]], "relaxed_in": "r²SCAN", "starting_structure": "a calculated one from the Alexandria database"}, "values": {"refractive_index_at_long_wavelengths": 2.36, "electronic_permittivity": 5.57, "refractive_index_at_589_nm": 2.5, "refractive_index_at_589_nm_by_polarisation": {"across c": 2.56, "along c": 2.37}, "birefringence_at_long_wavelengths": 0.15, "birefringence_at_589_nm": 0.191, "abbe_number": 13, "onset_of_direct_absorption_at_1_per_μm_eV": 3.57, "onset_above_band_gap_eV": 0.45, "onset_of_direct_absorption_at_10_per_μm_eV": 3.94, "direct_absorption_at_589_nm_per_μm": 0, "efficiency_of_an_ideal_solar_cell_0.5_μm_thick_by_direct_absorption_percent": 0.8}, "ground_state": {"method": "r²SCAN", "program": "Our DFT code, and our DFT code for spin–orbit coupling", "energy_above_hull_meV_per_atom": 0, "magnetic_order_without_4f_moments": "none"}, "notes_on_the_results": {"notes": ["Every transition is moved up by 0.50 eV, which makes the least direct gap 3.52 eV, as in HSE06. The band gap in HSE06 is 3.12 eV, and without phonons nothing is absorbed between the two. The calculated cell is nearly 4 copies of a smaller one, whose bands it folds together, so the least direct gap here may be an indirect gap of that smaller cell.", "The transition across r²SCAN's least direct gap, at Γ in this cell's folded zone, is weak: its Kane energy 2|p|²/m is 0.70 eV, as a mean over polarisations (1.0 across c and 0.09 along c). Several states lie at each end, and the Kane energy is summed over those at one end. The first transition at that point whose mean Kane energy is 1 eV or more lies 0.70 eV higher.", "Some polarisation reaches 1 per μm at 3.54 eV, and at 3.77 eV all of them do, a spread of 0.23 eV. By axis, it is first reached at 3.54 eV across c and 3.77 eV along c.", "Up to 11 eV, the mean ε₂, smoothed by 0.1 eV, has peaks of 10 at 4.9 eV and 7.9 at 7.3 eV.", "The mean indices, the absorption, its onsets and the efficiency are from n and k averaged over the three principal polarisations, whose permittivities are the eigenvalues of the complex tensor. The electronic permittivity is the mean of those eigenvalues in the static limit, and so needn't be the mean index squared.", "Sunlight (AM1.5G) offers 1.3 mA/cm² above the band gap of 3.12 eV, of which a film 500 nm thick on a mirror, with no reflection at its front, absorbs 0.3 by direct transitions. With only the radiative loss of a perfect absorber with that gap, a film's efficiency would be 0.8%.", "Spin–orbit coupling, which is left out, narrows the band gap by an estimated 0.19 eV, and may move the onsets by as much. That estimate is from r²SCAN's gaps with and without the coupling, in our DFT code.", "The remaining notes are on the crystal's structure and ground state.", "The earlier builds can't add it with PAW files that hold 4f electrons in the core. The two runs' gaps are 2.48 eV with the coupling and 2.67 eV without it, and the gap that is given adds that change to the ground state's own."]}, "run_times": {"this_property": ["Our DFT code, HSE06 single point with band energies (16 atoms, 3×3×3 k-mesh, bands at 4 k-points): 50 s on 16 vCPUs (AMD EPYC).", "Our DFT code, r²SCAN single point with independent-particle optics (16 atoms, 4×4×4 k-mesh, 150 bands, k·p interpolation between the k-points): 76 s on 4 vCPUs (Intel Xeon).", "Our DFT code, r²SCAN single point with independent-particle optics (16 atoms, 4×4×4 k-mesh, 1 k-point for the optics, 47 empty bands): 24 s on 4 vCPUs (Intel Xeon).", "Together these used 20 vCPU-minutes."]}}